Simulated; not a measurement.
{"formula": "NiSnO3", "space_group": "R3c", "property": "electric field gradients and quadrupole couplings", "method": {"name": "r²SCAN+U (U = 2.4 eV on Ni)", "program": "our DFT code", "known_error": "In our tests on 74 crystals, none a known magnet or with a U, 83 quadrupole couplings lay typically 10% from the measured ones, but small ones can be far off, and in four salts with nearly degenerate d orbitals Fe's Mössbauer splittings were mostly 1.6 to 3 times too large."}, "notes": ["The gradients are for atoms at rest. Vzz is the tensor's principal value of largest size. A coupling is the size of eQVzz/h, for the isotope's tabulated quadrupole moment Q (Stone, IAEA, INDC(NDS)-0833, 2021).", "Spin–orbit coupling is left out, which can move the gradients at and beside Sn. In our tests it moved some heavy elements' by next to nothing, and Bi's in Bi₂Se₃ by over half.", "The gradient at Ni is less sure than the known error says. In our repeats of gradients over 0.3 × 10²¹ V/m² that passed our other checks, our DFT code's and VASP's sizes differed by over a quarter at 17 of 48 sites of Ni and 12 of 44 of Ir, against 4% of all others.", "The gradients are those of the magnetic state, whose order, uneven filling of the orbitals or slight distortion can give a site a gradient or an asymmetry that the structure's symmetry forbids. Where it makes a site's atoms differ, the largest is given. An NQR line leaves out the hyperfine field of that order, which would split it.", "The remaining notes are on the crystal's structure and ground state.", "In our tests on oxides of divalent Mn or Ni, the gap in r²SCAN with a U was mostly too narrow, by up to 1.8 eV.", "r²SCAN+U can choose the wrong magnetic order, or give one to a crystal that really has none."], "caution": "The crystal's structure or ground state is in some doubt; see the notes after the results.", "structure": {"cell": {"a": 5.221, "c": 14.012}, "sites": [["Ni", "6a", 0, 0, 0], ["Sn", "6a", 0, 0, 0.2048], ["O", "18b", 0.0332, 0.3647, 0.2691]], "relaxed_in": "r²SCAN+U (U = 2.4 eV on Ni)", "starting_structure": "a calculated one from the Alexandria database"}, "values": {"sites": {"Ni": {"Vzz_1e21_V_per_m2": 0.109, "asymmetry": 0.0, "isotope": "61Ni", "quadrupole_coupling_size_MHz": 0.426, "highest_NQR_line_MHz": 0.213}, "Sn": {"Vzz_1e21_V_per_m2": 2.98, "asymmetry": 0.0}, "O": {"Vzz_1e21_V_per_m2": 6.07, "asymmetry": 0.63, "Vzz_axis": "at 12° to its shortest bond (to Sn)", "isotope": "17O", "quadrupole_coupling_size_MHz": 3.76, "highest_NQR_line_MHz": 1.06}}}, "ground_state": {"method": "r²SCAN+U", "program": "our DFT code", "energy_above_hull_meV_per_atom": 22, "magnetic_order": "antiferromagnetic"}, "notes_on_the_results": {"notes": ["By Löwdin's projections, O's p orbital along the axis of Vzz holds 1.59 electrons, and the two across it 1.78 each on average. These counts move charge from anions to cations, so they compare only between sites with like neighbours, and to about 0.03 electron. In our tests an imbalance of under 0.2 electron followed the gradient poorly.", "The remaining notes are on the crystal's structure and ground state.", "Learned potentials relaxed some other structures of this formula and put them higher, and DFT didn't calculate them, so one may still be lower."]}, "run_times": {"this_property": ["Our DFT code, r²SCAN+U single point with electric field gradients (10 atoms, 7×7×7 k-mesh, spin-polarised): 80 s on 4 vCPUs (AMD EPYC).", "Our DFT code, r²SCAN+U single point (10 atoms, 7×7×7 k-mesh, spin-polarised): 87 s on 4 vCPUs (AMD EPYC).", "Together these used 11 vCPU-minutes."]}}